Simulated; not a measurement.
{"formula": "Cs4TlPb3F12", "space_group": "Im-3m", "property": "relaxed structure and formation energy", "method": {"name": "r²SCAN", "program": "dft", "known_error": "On oxides and halides in our tests, it missed measured formation enthalpies by 0.07 eV per atom and volumes by 1% on average. Its competing phases and elements may have used any of our builds. Put on one zero, their energies agreed within 0.13 meV per atom in nine of ten, but about one magnetic run in fifty ended in another state."}, "notes": ["A learned potential took the relaxation's first steps, and DFT finished it. No distortion of lower symmetry was looked for, except any that an order of spins or orbitals brings, so the crystal may be unstable against one.", "The values with spin–orbit coupling rest on a further run, with no atom moved. All the others leave it out. In our tests on four compounds of Pb, formation energies lay 0.12 eV per atom below measured enthalpies on average without the coupling, and 0.03 below with it.", "The hull is built from a list of measured and predicted phases of these elements, in the same method. Most of those were relaxed by a learned potential and then loosely by DFT, which in a few left the potential's cell as it was.", "Without spin–orbit coupling, which lowers free atoms of Tl, Pb, Bi and Po, the cohesive energy is too high.", "The states at the Fermi level are averaged over about 0.1 eV.", "A label such as F1 counts that element's sites, in the structure's order.", "The formation energy is relative to bcc Cs, hcp Tl, fcc Pb and F₂ molecules.", "Our list of phases has no other structure of this formula, so none was compared."], "caution": "Some of these results are doubtful; see the notes after them.", "structure": {"cell": {"a": 9.607}, "sites": [["Cs", "8c", 0.25, 0.25, 0.25], ["Tl", "2a", 0, 0, 0], ["Pb", "6b", 0, 0.5, 0.5], ["F", "12d", 0.25, 0, 0.5], ["F", "12e", 0.2514, 0, 0]], "relaxed_in": "r²SCAN", "before_relaxation": {"source": "a calculated one from the Alexandria database", "space_group": "Im-3m", "cell": {"a": 9.743}, "sites": [["Cs", "8c", 0.25, 0.25, 0.25], ["Tl", "2a", 0, 0, 0], ["Pb", "6b", 0, 0.5, 0.5], ["F", "12d", 0.25, 0, 0.5], ["F", "12e", 0.2528, 0, 0]]}}, "values": {"formation_energy_eV_per_atom": -2.601, "energy_above_hull_meV_per_atom": 43, "cohesive_energy_eV_per_atom": 3.79, "band_gap_eV": 0.0, "states_at_fermi_level_per_eV_per_atom": 0.17, "unenhanced_sommerfeld_coefficient_mJ_per_K2_per_mol_of_atoms": 0.39, "density_g_per_cm3": 5.94, "volume_Å3_per_atom": 22.17, "magnetic_order": "none", "formation_energy_with_spin_orbit_eV_per_atom": -2.539, "band_gap_with_spin_orbit_eV": 0.0, "states_at_fermi_level_with_spin_orbit_per_eV_per_atom": 0.16, "dimensions_of_bonding": 3, "is_polar": false, "nearest_neighbours_Å": {"Pb–F": 2.39, "Tl–F": 2.42, "Cs–F": 3.4}, "neighbours": {"Cs": "12 F at 3.40 Å [CsF₁₂ cuboctahedron]", "Tl": "6 F at 2.42 Å [TlF₆ octahedron]", "Pb": "6 F (2 at 2.39 and 4 at 2.40 Å) [PbF₆ octahedron]", "F1": "2 Pb at 2.40 Å (180° apart) and 4 Cs at 3.40 Å", "F2": "1 Pb at 2.39 Å, 1 Tl at 2.42 Å (Pb–F–Tl 180°) and 4 Cs at 3.40 Å"}, "lowest_mixture_of_other_formulas": [{"formula": "CsPbF3", "space_group": "Pnma", "share_of_atoms": 0.75, "formation_energy_eV_per_atom": -2.709, "structure_is_by_analogy": true}, {"formula": "CsTlF3", "space_group": "R-3", "share_of_atoms": 0.25, "formation_energy_eV_per_atom": -2.446, "structure_is_from": "OQMD"}], "energy_above_that_mixture_meV_per_atom": 43}, "notes_on_the_results": {"notes": ["Through its 6 F, Tl shares corners with 6 Pb. Through its 6 F, Pb shares corners with 2 Tl and 4 Pb (Pb–F–Pb 180°). That count leaves out Cs.", "The CsPbF₃ in the mixture lies 12 meV per atom below a measured form, which is in space group Pm-3m (COD 1525673).", "No moments survive from a start with parallel spins. The first, coarse run had moments, which died in the relaxation.", "Its Fermi level lies about 0.6 eV above a gap of about 0.3 eV, with 1 electron between them for every 20 atoms, and about 0.7 eV below a gap of about 2.5 eV, with 1 hole between them for every 20 atoms.", "In our runs, under 1% of the halogen-rich crystals that began from a measured structure were metals without moments. So the real crystal may distort, split its valences or take moments, and have a gap, though HSE06 seldom opened one in such a metal's own structure."]}, "run_times": {"relaxation_and_ground_state": ["The learned potential PET-MAD, first guess at the structure, which DFT may not use (20 atoms): 12 s on 4 vCPUs (Intel Xeon).", "r²SCAN single point, 4 runs (20 atoms): from 13 s (3×3×3 k-mesh, spin-polarised) to 24 s (6×6×6 k-mesh) on 4 vCPUs (Intel Xeon), summing to 69 s.", "r²SCAN relaxation, 2 runs (20 atoms, 5×5×5 k-mesh, spin-polarised, 4 steps): 21 to 25 s each on 16 vCPUs (Intel Xeon).", "r²SCAN single point with band energies (20 atoms, 5×5×5 k-mesh, bands at 29 k-points): 13 s on 16 vCPUs (Intel Xeon).", "r²SCAN single point with density of states (20 atoms, 4×4×4 k-mesh, 8×8×8 k-mesh for the density of states): 9 s on 16 vCPUs (Intel Xeon).", "r²SCAN+SOC single point with density of states (20 atoms, 4×4×4 k-mesh, 8×8×8 k-mesh for the density of states): 24 s on 16 vCPUs (Intel Xeon).", "Together these used 30 vCPU-minutes."]}}